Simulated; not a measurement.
{"formula": "LiCo(SO4)F", "space_group": "P-1", "property": "a calculation that gave no result", "of": {"calculation": "the vibrations' shifts with pressure"}, "method": {"name": "the vibrations' shifts with pressure, for the crystal as relaxed in r²SCAN+U (U = 2.3 eV on Co)", "program": "dft"}, "notes": ["The remaining notes are on the crystal's structure and ground state.", "In our tests on oxides, the gap in r²SCAN with a U missed measured ones by 0.5 eV on average, and was about as often too wide as too narrow.", "r²SCAN+U can choose the wrong magnetic order, or give one to a crystal that really has none."], "structure": {"cell": {"a": 5.163, "b": 5.433, "c": 7.217, "alpha": 106.47, "beta": 108.25, "gamma": 99.05}, "sites": [["Li", "2i", 0.281, 0.6485, 0.3049], ["Co", "1a", 0, 0, 0], ["Co", "1b", 0, 0, 0.5], ["S", "2i", 0.3231, 0.6441, 0.7525], ["O", "2i", 0.088, 0.646, 0.8292], ["O", "2i", 0.2861, 0.7824, 0.5995], ["O", "2i", 0.3208, 0.3643, 0.6456], ["O", "2i", 0.4027, 0.2314, 0.0729], ["F", "2i", 0.1296, 0.918, 0.2604]], "relaxed_in": "r²SCAN+U (U = 2.3 eV on Co)", "starting_structure": "a calculated one from the Materials Project"}, "ground_state": {"method": "r²SCAN+U", "program": "dft", "energy_above_hull_meV_per_atom": 6, "magnetic_order": "antiferromagnetic"}, "notes_on_the_results": {"notes": ["It was stopped before it finished."]}, "run_times": {"this_calculation": ["r²SCAN+U relaxation in a fixed cell, 9 runs (32 atoms, 120 k-points, spin-polarised): from 85 s (2 steps) to 3.9 min (6 steps) on 16 vCPUs (AMD EPYC), summing to 26 min.", "r²SCAN+U finite-difference Γ-point phonons with their ground state, unfinished (32 atoms, 36 k-points, spin-polarised): 5.0 h on 16 vCPUs (Intel Xeon).", "Together these used 87 vCPU-hours."]}}